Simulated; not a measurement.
{"formula": "FrRb2TaTe4", "space_group": "I-42m", "property": "spin–orbit splittings at the band edges", "method": {"name": "r²SCAN with spin–orbit coupling", "program": "dft", "known_error": "In our tests on 11 semiconductors with no atom heavier than tellurium, r²SCAN's split-off energies were typically 5% under the measured ones (in Carrier and Wei, arXiv:cond-mat/0403409), while its gaps are usually too narrow, and its spin splittings have had only one test against measurement (Sakano et al., arXiv:1205.3005)."}, "notes": ["The bands, and so the gap, were made self-consistent with spin–orbit coupling, with no atom moved.", "Coordinates of k are in the reciprocal axes of the conventional cell.", "The remaining notes are on the crystal's structure and ground state.", "Nearly all the compounds of Fr from which the hull is built are copies of like elements' compounds, so a missing competing phase is likelier than usual.", "The gap in r²SCAN+rVV10 is typically 20 to 30% too narrow, by our tests.", "With spin–orbit coupling a gap in r²SCAN+rVV10 is usually too narrow, so it needn't be nearer the real one than the gap without."], "structure": {"cell": {"a": 8.734, "c": 9.269}, "sites": [["Fr", "2a", 0, 0, 0], ["Rb", "4c", 0, 0.5, 0], ["Ta", "2b", 0, 0, 0.5], ["Te", "8i", 0.1736, 0.1736, 0.3368]], "relaxed_in": "r²SCAN+rVV10", "starting_structure": "a guess, made by putting other elements into another crystal's structure, with its cell estimated from like compounds, by learned potentials and a fit to DFT's volumes"}, "values": {"r²SCAN_gap_without_the_coupling_eV": 1.61, "r²SCAN_gap_with_the_coupling_eV": 1.5, "valence_top_at": "near k = (0.02, 0, 1)", "conduction_bottom_at": "near k = (0.02, 0, 1)", "valence_split_off_energy_eV": 0.41, "valence_spin_splitting_meV": 4, "valence_spin_splitting_coefficient_α_eV_Å": 0.12, "conduction_spin_splitting_meV": 2, "conduction_spin_splitting_coefficient_α_eV_Å": 0.1}, "ground_state": {"method": "r²SCAN+rVV10", "program": "dft", "energy_above_hull_meV_per_atom": 28, "magnetic_order": "none"}, "notes_on_the_results": {"notes": ["Without the coupling, the valence edge at the zone-boundary point k = (0, 0, 1) has three levels within 115 meV. With it, the second pair of levels there lies 74 meV lower than the first, and the third 457 meV lower. That fits one threefold level which the crystal field has split, with a split-off energy of 410 meV, though the levels' orbitals weren't examined.", "Without the coupling, the conduction edge isn't a threefold level that lies clear of the other bands, so it gets no split-off energy.", "Spins at the valence edge: the band's two branches lie 3.6 meV apart. The edge lies 0.015 Å⁻¹ from the zone-boundary point k = (0, 0, 1), where time reversal makes them meet, and under 1 meV higher than the band there. Near that point they part by 2αk, with a linear coefficient α of 0.12 eV Å across [0 0 1] and next to nothing along it. The spins turn the opposite way to k as k goes round the point, in Dresselhaus's pattern. Their component along any one axis makes up at most 50% of their squared length, with each direction of k weighted by its splitting squared. Rashba's pattern makes up 0% of the spins' squared length, with the same weights.", "Spins at the conduction edge: the band's two branches lie 2.4 meV apart. The edge lies 0.012 Å⁻¹ from the zone-boundary point k = (0, 0, 1), where time reversal makes them meet, and under 1 meV lower than the band there. Near that point they part by 2αk, with a linear coefficient α of 0.10 eV Å across [0 0 1] and next to nothing along it. The spins turn the opposite way to k as k goes round the point, in Dresselhaus's pattern. Their component along any one axis makes up at most 50% of their squared length, with each direction of k weighted by its splitting squared. Rashba's pattern makes up 0% of the spins' squared length, with the same weights."]}, "run_times": {"this_property": ["r²SCAN single point, 2 runs (8 atoms): 5 s (3×3×3 k-mesh) and 11 s (5×5×5 k-mesh) on 4 vCPUs (AMD EPYC).", "r²SCAN single point with band energies, 2 runs (8 atoms, 3×3×3 k-mesh): 10 s (bands at 3 k-points) and 21 s (bands at 39 k-points) on 4 vCPUs.", "r²SCAN+SOC single point with band energies (8 atoms, 3×3×3 k-mesh, with a search for the band edges over many further k-points): 2.4 min on 16 vCPUs (Intel Xeon).", "Together these used 42 vCPU-minutes."]}}